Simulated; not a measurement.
{"formula": "YNiSn", "space_group": "P-62m", "property": "electric field gradients and quadrupole couplings", "method": {"name": "r²SCAN", "program": "our DFT code", "known_error": "In our tests on 74 crystals, 83 quadrupole couplings of various elements lay typically 10% from the measured ones, and within 25% four times in five, though small ones can be far off."}, "notes": ["The gradients are for atoms at rest. Vzz is the tensor's principal value of largest size. A coupling is the size of eQVzz/h, for the isotope's tabulated quadrupole moment Q (Stone, IAEA, INDC(NDS)-0833, 2021). A site's number counts its element's sites in the structure's order.", "Spin–orbit coupling is left out, which can move the gradients at and beside Sn. In our tests it moved some heavy elements' by next to nothing, and Bi's in Bi₂Se₃ by over half."], "caution": "Some of these results are doubtful; see the notes after them.", "values": {"sites": {"Y": {"Vzz_1e21_V_per_m2": -2.11, "asymmetry": 0.96}, "Ni1": {"Vzz_1e21_V_per_m2": 2.91, "asymmetry": 0.0, "Vzz_axis": "along c", "isotope": "61Ni", "quadrupole_coupling_size_MHz": 11.4, "highest_NQR_line_MHz": 5.7}, "Ni2": {"Vzz_1e21_V_per_m2": 5.6, "asymmetry": 0.0, "Vzz_axis": "along c", "isotope": "61Ni", "quadrupole_coupling_size_MHz": 21.9, "highest_NQR_line_MHz": 11.0}, "Sn": {"Vzz_1e21_V_per_m2": 8.82, "asymmetry": 0.45}}}, "structure": {"cell": {"a": 7.243, "c": 3.93}, "sites": [["Y", "3f", 0.4078, 0, 0], ["Ni", "1a", 0, 0, 0], ["Ni", "2d", "1/3", "2/3", 0.5], ["Sn", "3g", 0.7442, 0, 0.5]], "relaxed_in": "r²SCAN", "starting_structure": "a calculated one from the Materials Cloud three-dimensional crystals database, as copied in the data set Massive Atomic Diversity"}, "ground_state": {"method": "r²SCAN", "program": "our DFT code", "energy_above_hull_meV_per_atom": 25, "magnetic_order": "none"}, "notes_on_the_results": {"notes": ["By Löwdin's projections, Ni1's d orbitals hold 8.90 electrons, and dxy + dx²−y² − (dxz + dyz)/2 − dz² is +0.11, with z along the axis of Vzz; Ni2's d orbitals hold 8.92 electrons, and dxy + dx²−y² − (dxz + dyz)/2 − dz² is +0.02, with z along the axis of Vzz. These counts move charge from anions to cations, so they compare only between sites with like neighbours, and to about 0.03 electron. A positive imbalance makes Vzz more positive, but uneven p orbitals, which aren't counted, often outweigh it.", "The gradient at Ni1 and Ni2 is less sure than the known error says. In our repeats of gradients over 0.3 × 10²¹ V/m² that passed our other checks, our DFT code's and VASP's sizes differed by over a quarter at 17 of 48 sites of Ni and 12 of 44 of Ir, against 4% of all others.", "At Y and Sn, a coarser mesh of k-points may change the gradient by up to a quarter, or by 0.04 × 10²¹ V/m² where it is small.", "Where the asymmetry is near 1, Vzz's sign and axis say little.", "The remaining notes are on the crystal's structure and ground state.", "The crystal lies 25 meV per atom above another structure of this formula, a measured one (COD 1523634) in space group Pnma."]}, "run_times": {"this_property": ["Our DFT code, r²SCAN single point with electric field gradients (9 atoms, 3,024 k-points): 25 s on 16 vCPUs (AMD EPYC).", "Our DFT code, r²SCAN single point with electric field gradients (9 atoms, 1,296 k-points): 27 s on 4 vCPUs (AMD EPYC).", "Our DFT code, r²SCAN single point (9 atoms, 637 k-points): 27 s on 4 vCPUs (AMD EPYC).", "Together these used 10 vCPU-minutes."]}}